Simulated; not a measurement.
{"formula": "Rb2KSbCl6", "space_group": "P2_1/c", "property": "relaxed structure and formation energy", "method": {"name": "r²SCAN+rVV10", "program": "dft"}, "notes": ["A learned potential took the relaxation's first steps, and DFT finished it. No distortion of lower symmetry was looked for, except any that an order of spins or orbitals brings, so the crystal may be unstable against one.", "The values with spin–orbit coupling rest on a further run, with no atom moved. All the others leave it out.", "The hull is built from a list of measured and predicted phases of these elements, in the same method. Most of those were relaxed by a learned potential and then loosely by DFT, which in a few left the potential's cell as it was.", "A label such as Cl1 counts that element's sites, in the structure's order.", "The formation energy is relative to bcc Rb, bcc K, rhombohedral Sb and Cl₂ molecules.", "Our list of phases has no other structure of this formula, so none was compared.", "The gap of a halide in r²SCAN+rVV10 is typically 25 to 35% too narrow, by our tests.", "With spin–orbit coupling a gap in r²SCAN+rVV10 is usually too narrow, so it needn't be nearer the real one than the gap without."], "structure": {"cell": {"a": 7.371, "b": 8.017, "c": 13.143, "beta": 124.81}, "sites": [["Rb", "4e", 0.2811, 0.0815, 0.7506], ["K", "2a", 0, 0, 0], ["Sb", "2d", 0.5, 0, 0.5], ["Cl", "4e", 0.1588, 0.0325, 0.2662], ["Cl", "4e", 0.2517, 0.675, 0.0492], ["Cl", "4e", 0.3887, 0.2152, 0.056]], "relaxed_in": "r²SCAN+rVV10", "before_relaxation": {"source": "a calculated one from the Alexandria database", "space_group": "P2_1/c", "cell": {"a": 7.705, "b": 8.107, "c": 13.474, "beta": 124.85}, "sites": [["Rb", "4e", 0.2721, 0.0691, 0.749], ["K", "2a", 0, 0, 0], ["Sb", "2d", 0.5, 0, 0.5], ["Cl", "4e", 0.1645, 0.0375, 0.2709], ["Cl", "4e", 0.27, 0.6824, 0.0511], ["Cl", "4e", 0.3854, 0.2242, 0.0601]]}}, "values": {"formation_energy_eV_per_atom": -1.843, "energy_above_hull_meV_per_atom": 15, "cohesive_energy_eV_per_atom": 3.17, "band_gap_eV": 3.77, "gap_is_direct": false, "least_direct_gap_eV": 3.82, "density_g_per_cm3": 2.84, "volume_Å3_per_atom": 31.89, "magnetic_order": "none", "formation_energy_with_spin_orbit_eV_per_atom": -1.839, "band_gap_with_spin_orbit_eV": 3.54, "least_direct_gap_with_spin_orbit_eV": 3.58, "dimensions_of_bonding": 3, "is_polar": false, "nearest_neighbours_Å": {"Sb–Cl": 2.65, "K–Cl": 3.0, "Rb–Cl": 3.25}, "neighbours": {"Rb": "8 Cl at 3.25 to 3.78 Å [1 more Cl at 4.35 Å]", "K": "6 Cl (2 at 3.00 and 4 at 3.05 Å) [KCl₆ octahedron, angles 87 to 93°]", "Sb": "6 Cl (2 at 2.65, 2 at 2.66 and 2 at 2.67 Å) [SbCl₆ octahedron]", "Cl1": "1 Sb at 2.65 Å, 1 K at 3.00 Å and 2 Rb at 3.25 and 3.26 Å", "Cl2": "1 Sb at 2.66 Å, 1 K at 3.05 Å and 3 Rb (1 at 3.26, 1 at 3.50 and 1 at 3.72 Å)", "Cl3": "1 Sb at 2.67 Å, 1 K at 3.05 Å and 3 Rb (1 at 3.31, 1 at 3.48 and 1 at 3.78 Å)"}, "lowest_mixture_of_other_formulas": [{"formula": "Rb2SbCl5", "space_group": "P2_1/c", "share_of_atoms": 0.8, "formation_energy_eV_per_atom": -1.751, "structure_is_by_analogy": true}, {"formula": "KCl", "space_group": "Fm-3m", "share_of_atoms": 0.2, "formation_energy_eV_per_atom": -2.288, "structure_is_from": "the Materials Project"}], "energy_above_that_mixture_meV_per_atom": 15}, "notes_on_the_results": {"notes": ["No moments survive from a start with parallel spins.", "The band gap is indirect, from the zone-boundary point k = (0, 0.5, 0.5) to the zone-boundary point k = (0.5, 0, −1). The least direct gap lies at the zone-boundary point k = (0.5, 0, −1). Here k is in the reciprocal axes of the conventional cell."], "on_the_method": {"known_error": "On compounds with a large volume per atom in our tests, it missed measured formation enthalpies by 0.06 eV per atom and volumes by 1.7% on average. Its competing phases and elements may have used any of our builds. Put on one zero, their energies agreed within 0.13 meV per atom in nine of ten, but about one magnetic run in fifty ended in another state."}}, "run_times": {"relaxation_and_ground_state": ["The learned potential PET-MAD, first guess at the structure, which DFT may not use (20 atoms): 14 s on 4 vCPUs (Intel Xeon).", "r²SCAN+rVV10 single point, 2 runs (20 atoms): 11 s (18 k-points, spin-polarised) and 12 s (72 k-points) on 16 vCPUs (Intel Xeon).", "r²SCAN+rVV10 single point (20 atoms, 12 k-points): 18 s on 4 vCPUs (Intel Xeon).", "r²SCAN+rVV10 relaxation (20 atoms, 18 k-points, 5 steps): 17 s on 16 vCPUs (Intel Xeon).", "r²SCAN+rVV10 single point with band energies, 3 runs (20 atoms, 18 k-points): from 10 s (bands at 33 k-points) to 16 s (bands at 70 k-points) on 16 vCPUs (Intel Xeon), summing to 37 s.", "r²SCAN+rVV10+SOC single point with band energies, 2 runs (20 atoms, 12 k-points): 21 s (bands at 12 k-points) and 27 s (with a search for the band edges over many further k-points) on 16 vCPUs (Intel Xeon).", "Together these used 35 vCPU-minutes."]}}